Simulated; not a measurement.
{"formula": "LaY2Te3", "space_group": "Immm", "property": "Bader charges", "method": {"name": "r²SCAN+rVV10, with Bader's analysis of the density", "program": "our DFT code", "known_error": "In our tests on over 100 crystals, our DFT code's and VASP's mean charges of an element differed by 0.01 e in the median, and by about 0.3 e at most, in perchlorates, where our DFT code's match a calculation with all the electrons."}, "notes": ["Sites are numbered by element in the order of the structure's list, and are given only where an element's atoms differ by 0.05 e or more.", "A Bader charge is not an oxidation state: in a salt it's usually smaller, and in an alloy it also counts how the atoms share the space.", "Our own script averages the atoms' charges, and gives any maximum of the density on a bond between two like atoms of a non-metal or metalloid to those atoms.", "Electrons between the atoms, as in an electride, count as an atom's unless the density has a maximum there.", "The values leave out spin–orbit coupling."], "caution": "The crystal's structure or ground state is in some doubt; see the notes after the results.", "structure": {"cell": {"a": 4.401, "b": 6.25, "c": 13.319}, "sites": [["La", "2a", 0, 0, 0], ["Y", "4i", 0, 0, 0.343], ["Te", "2d", 0.5, 0, 0.5], ["Te", "4j", 0.5, 0, 0.1786]], "relaxed_in": "r²SCAN+rVV10", "starting_structure": "a calculated one from the Alexandria database"}, "values": {"mean_charges_e": {"La": 1.43, "Y": 1.65, "Te": -1.58}, "charges_of_unlike_sites_e": {"Te1": -1.68, "Te2": -1.52}, "mean_basin_volumes_Å3": {"La": 24.4, "Y": 17.6, "Te": 41.2}}, "ground_state": {"method": "r²SCAN+rVV10", "program": "our DFT code", "energy_above_hull_meV_per_atom": 31, "magnetic_order": "none"}, "notes_on_the_results": {"notes": ["The remaining notes are on the crystal's structure and ground state.", "Another structure of this formula, one from OQMD in space group P-3m1, lies 11 meV per atom below the crystal."]}, "run_times": {"this_property": ["Our DFT code, r²SCAN+rVV10 single point with Bader charges (6 atoms, 480 k-points): 50 s on 4 vCPUs (Intel Xeon)."]}}